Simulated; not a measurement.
{"formula": "IrAgBi6", "space_group": "C2/m", "property": "orbital make-up of the electronic states", "method": {"name": "r²SCAN+rVV10, with Löwdin's projections of the states", "program": "our DFT code", "known_error": "In our tests on 61 crystals, our DFT code and VASP agreed within 0.05 eV on a centre and 1 point on a share nine times in ten, but another choice of orbitals often changes a share by 10 to 60% of itself, and typically moves a centre by 0.1 eV, or by 0.3 for an early metal's d and 0.7 for a metal's p."}, "notes": ["Our DFT code projects the states on free atoms' orbitals, made orthogonal by Löwdin's method, and our own script averages over energy, so counts and shares are approximate.", "A shell's centre is the mean energy of the middle 80% of its filled states, over all its element's atoms, and its marks are the means around their 10% and 90% points. Its count includes its share of the bonds, so a formally empty shell has one too.", "Energies are from the Fermi level, and states are counted down to −12 eV, or −17 for Bi 6s and Bi 6p. A shell may have gaps between its marks, so its centre is a mean and needn't be a level. Weight in a distant band can pull a mark far out, and the centre too.", "Densities of states are of both spins, and are converged to about 5%, except beside narrow peaks and in dips. Those at the Fermi level are averaged over about 0.1 eV, so beside a steep edge they take in its tail.", "The rest of the states lies in shells that aren't named, such as most elements' outer s, or in no orbital, as between the atoms. Most metals' empty p shells aren't projected on, so their neighbours' counts and shares take in part of that weight.", "These states are calculated without spin–orbit coupling, which would split Bi 6p and Ir 5d."], "values": {"filled_shells": {"Ir 5d": {"electrons_per_atom": 8.2, "centre_eV": -2.76, "lower_mark_eV": -4.4, "upper_mark_eV": -1.2}, "Ag 4d": {"electrons_per_atom": 9.7, "centre_eV": -5.43, "lower_mark_eV": -5.8, "upper_mark_eV": -4.5}, "Bi 6s": {"electrons_per_atom": 1.8, "centre_eV": -11.07, "lower_mark_eV": -12.6, "upper_mark_eV": -6.8}, "Bi 6p": {"electrons_per_atom": 3.2, "centre_eV": -2.87, "lower_mark_eV": -6.5, "upper_mark_eV": -0.8}}, "states_at_the_fermi_level_per_eV_per_atom": 0.44, "mean_states_per_eV_per_atom_in_ranges_from_the_fermi_level": {"−1.5 to 0 eV": 0.54, "−0.3 to 0 eV": 0.45, "0 to 0.3 eV": 0.5, "0 to 1.5 eV": 0.42}, "shares_at_the_fermi_level_percent": {"Bi 6p": 67, "Ir 5d": 16, "Bi 6s": 9, "Ag 4d": 4, "the rest": 4}, "states_at_the_fermi_level_per_eV_per_atom_of_its_element": {"Ir 5d": 0.55, "Ag 4d": 0.12, "Bi 6s": 0.055, "Bi 6p": 0.39}}, "structure": {"cell": {"a": 13.911, "b": 9.791, "c": 9.912, "beta": 134.11}, "sites": [["Ir", "4e", 0.25, 0.25, 0], ["Ag", "4f", 0.25, 0.25, 0.5], ["Bi", "4i", 0.1397, 0, 0.2988], ["Bi", "4i", 0.1748, 0, 0.0234], ["Bi", "8j", 0.0075, 0.3426, 0.8495], ["Bi", "8j", 0.1549, 0.1593, 0.665]], "relaxed_in": "r²SCAN+rVV10", "starting_structure": "a calculated one from the Alexandria database"}, "ground_state": {"method": "r²SCAN+rVV10", "program": "our DFT code", "energy_above_hull_meV_per_atom": 112, "magnetic_order": "none"}, "notes_on_the_results": {"notes": ["Within 1.5 eV of the Fermi level the density of states, per eV and atom and averaged over about 0.1 eV, is highest (0.86) at the lower end of that range. Within 1.5 eV of the Fermi level it is lowest (0.30) at −0.55 eV."]}, "run_times": {"this_property": ["Our DFT code, r²SCAN+rVV10 single point with density of states (16 atoms, 5×5×5 k-mesh, 10×10×10 k-mesh for the density of states): 4.0 min on 16 vCPUs (Intel Xeon)."]}}